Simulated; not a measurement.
{"formula": "Na3Cr2ZrS6", "space_group": "C2/m", "property": "orbital make-up of the electronic states", "method": {"name": "r²SCAN, with Löwdin's projections of the states", "program": "our DFT code", "known_error": "In our tests on 61 crystals, our DFT code and VASP agreed within 0.05 eV on a centre and 1 point on a share nine times in ten, but another choice of orbitals often changes a share by 10 to 60% of itself, and typically moves a centre by 0.1 eV, or by 0.3 for an early metal's d and 0.7 for a metal's p."}, "notes": ["Our DFT code projects the states on free atoms' orbitals, made orthogonal by Löwdin's method, and our own script averages over energy, so counts and shares are approximate.", "A shell's centre is the mean energy of the middle 80% of its filled states, over all its element's atoms, and its marks are the means around their 10% and 90% points. Its count includes its share of the bonds, so a formally empty shell has one too.", "Energies are from the Fermi level, and states are counted down to −17 eV. A shell may have gaps between its marks, so its centre is a mean and needn't be a level. Weight in a distant band can pull a mark far out, and the centre too.", "Densities of states are of both spins, and are converged to about 5%, except beside narrow peaks and in dips. Those at the Fermi level are averaged over about 0.1 eV, so beside a steep edge they take in its tail.", "The rest of the states lies in shells that aren't named, such as most elements' outer s, or in no orbital, as between the atoms. Most metals' empty p shells aren't projected on, so their neighbours' counts and shares take in part of that weight.", "The remaining notes are on the crystal's structure and ground state.", "Without a U, r²SCAN can turn an insulating sulfide or selenide with moments into a metal, as r²SCAN did GaV₄S₈ in our tests, though most such metals had no gap in HSE06 either.", "r²SCAN can give a metal moments that are too large, or that the real one lacks, and can choose the wrong order.", "r²SCAN puts the magnetic metals Cr, Fe and Co too low in energy beside many of their compounds, so this crystal's energy above the hull may be too high."], "values": {"filled_shells": {"Cr 3d": {"electrons_per_atom": 4.7, "centre_eV": -3.11, "lower_mark_eV": -5.8, "upper_mark_eV": -1.5}, "Zr 4d": {"electrons_per_atom": 2.6, "centre_eV": null, "lower_mark_eV": null, "upper_mark_eV": -2.4}, "S 3p": {"electrons_per_atom": 4.9, "centre_eV": -4.17, "lower_mark_eV": -5.7, "upper_mark_eV": -2.5}}, "states_at_the_fermi_level_per_eV_per_atom": 0.38, "mean_states_per_eV_per_atom_in_ranges_from_the_fermi_level": {"−1.5 to 0 eV": 0.056, "−0.3 to 0 eV": 0.28, "0 to 0.3 eV": 0.38, "0 to 1.5 eV": 0.5}, "shares_at_the_fermi_level_percent": {"Cr 3d": 53, "S 3p": 26, "Zr 4d": 13, "the rest": 8}, "states_at_the_fermi_level_per_eV_per_atom_of_its_element": {"Cr 3d": 1.23, "Zr 4d": 0.59, "S 3p": 0.2}}, "structure": {"cell": {"a": 6.308, "b": 11.047, "c": 6.868, "beta": 107.43}, "sites": [["Na", "2a", 0, 0, 0], ["Na", "4g", 0, 0.3348, 0], ["Cr", "4h", 0, 0.1689, 0.5], ["Zr", "2d", 0, 0.5, 0.5], ["S", "4i", 0.229, 0, 0.7101], ["S", "8j", 0.2463, 0.3301, 0.7113]], "relaxed_in": "r²SCAN", "starting_structure": "a calculated one from the Alexandria database"}, "ground_state": {"method": "r²SCAN", "program": "our DFT code", "energy_above_hull_meV_per_atom": 34, "magnetic_order": "antiferromagnetic"}, "notes_on_the_results": {"notes": ["Part of Zr 4d lies far down, among the s bands, which pull its lower mark down to −11.8 eV, and can pull its centre too, which comes out at −5.14 eV, so neither is given as a value.", "Within 1.5 eV of the Fermi level the density of states, per eV and atom and averaged over about 0.1 eV, is highest (0.80) at +0.80 eV. It stays above half of that from +0.33 to +1.33 eV. Unaveraged, it is under 0.002, as in a gap or a very light band, from about −1.73 to −0.28 eV.", "The remaining notes are on the crystal's structure and ground state.", "The ground state's Fermi level lies about 0.2 eV above a gap of about 1.5 eV, with 2 electrons between them for every 24 atoms."]}, "run_times": {"this_property": ["Our DFT code, r²SCAN single point with density of states (24 atoms, 144 k-points, 660-point k-mesh for the density of states, spin-polarised): 7.3 min on 16 vCPUs (Intel Xeon)."]}}